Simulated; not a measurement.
{"formula": "C5H8LiNO4", "space_group": "P1", "property": "orbital make-up of the electronic states", "method": {"name": "r²SCAN+rVV10, with Löwdin's projections of the states", "program": "our DFT code", "known_error": "In our tests on 61 crystals, our DFT code and VASP agreed within 0.05 eV on a centre and 1 point on a share nine times in ten, but another choice of orbitals often changes a share by 10 to 60% of itself, and typically moves a centre by 0.1 eV, or by 0.3 for an early metal's d and 0.7 for a metal's p."}, "notes": ["Our DFT code projects the states on free atoms' orbitals, made orthogonal by Löwdin's method, and our own script averages over energy, so counts and shares are approximate.", "A shell's centre is the mean energy of the middle 80% of its filled states, over all its element's atoms, and its marks are the means around their 10% and 90% points. Its count includes its share of the bonds, so a formally empty shell has one too.", "What a shell has below the lowest energy that is counted, as in the 2s bands of N, O and F, is left out, so its count can be short.", "Energies are from the valence-band top, and states are counted down to −12 eV. A shell may have gaps between its marks, so its centre is a mean and needn't be a level. Weight in a distant band can pull a mark far out, and the centre too.", "The shares of the highest filled and the lowest empty state are means over any states that are degenerate with them. Those within 0.3 eV can differ, since a flatter band nearby can outweigh that state.", "The rest of the states lies in shells that aren't named, such as most elements' outer s, or in no orbital, as between the atoms. Most metals' empty p shells aren't projected on, so their neighbours' counts and shares take in part of that weight.", "The remaining notes are on the crystal's structure and ground state.", "The gap in r²SCAN+rVV10 is typically 20 to 30% too narrow, by our tests."], "values": {"filled_shells": {"C 2p": {"electrons_per_atom": 2.4, "centre_eV": -4.73, "lower_mark_eV": -8.3, "upper_mark_eV": -1.8}, "O 2p": {"electrons_per_atom": 4.8, "centre_eV": -2.6, "lower_mark_eV": -6.6, "upper_mark_eV": -0.3}, "N 2p": {"electrons_per_atom": 3.9, "centre_eV": -6.74, "lower_mark_eV": -8.6, "upper_mark_eV": -3.2}, "H 1s": {"electrons_per_atom": 0.6, "centre_eV": -5.2, "lower_mark_eV": -8.9, "upper_mark_eV": -2.3}}, "shares_within_0.3_eV_of_the_valence_band_top_percent": {"O 2p": 83, "C 2p": 11, "N 2p": 2, "H 1s": 1, "the rest": 3}, "shares_within_0.3_eV_of_the_conduction_band_bottom_percent": {"C 2p": 51, "O 2p": 31, "H 1s": 8, "N 2p": 1, "the rest": 10}, "shares_of_the_highest_filled_state_percent": {"O 2p": 84, "C 2p": 12, "H 1s": 1, "N 2p": 1, "the rest": 2}, "shares_of_the_lowest_empty_state_percent": {"C 2p": 51, "O 2p": 30, "H 1s": 9, "N 2p": 1, "the rest": 9}}, "structure": {"cell": {"a": 5.277, "b": 7.796, "c": 7.805, "alpha": 90.2, "beta": 106.76, "gamma": 95.83}, "sites": [["Li", "1a", 0.0015, 0.0018, -0.0043], ["Li", "1a", 0.2017, 0.5228, 0.4425], ["C", "1a", 0.1138, 0.8773, 0.3643], ["C", "1a", 0.181, 0.3556, 0.0857], ["C", "1a", 0.3327, 0.6692, 0.9114], ["C", "1a", 0.4161, 0.8572, 0.8875], ["C", "1a", 0.4639, 0.394, 0.0715], ["C", "1a", 0.5355, 0.587, 0.0595], ["C", "1a", 0.6825, 0.187, 0.5189], ["C", "1a", 0.7002, 0.3813, 0.5472], ["C", "1a", 0.8687, 0.9321, 0.4096], ["C", "1a", 0.9149, 0.1232, 0.4674], ["O", "1a", 0.0219, 0.2504, 0.971], ["O", "1a", 0.1254, 0.4325, 0.2078], ["O", "1a", 0.1667, 0.9427, 0.2313], ["O", "1a", 0.2351, 0.9592, 0.8536], ["O", "1a", 0.2493, 0.7747, 0.4682], ["O", "1a", 0.515, 0.44, 0.5948], ["O", "1a", 0.6535, 0.9041, 0.8979], ["O", "1a", 0.8899, 0.4762, 0.5181], ["N", "1a", 0.5006, 0.2954, 0.9189], ["N", "1a", 0.8088, 0.8225, 0.5521], ["H", "1a", 0.097, 0.1458, 0.5792], ["H", "1a", 0.1384, 0.6584, 0.9365], ["H", "1a", 0.3057, 0.6045, 0.7816], ["H", "1a", 0.3886, 0.1749, 0.8965], ["H", "1a", 0.4538, 0.3588, 0.7994], ["H", "1a", 0.495, 0.1498, 0.4143], ["H", "1a", 0.545, 0.646, 0.1887], ["H", "1a", 0.6015, 0.3501, 0.1925], ["H", "1a", 0.657, 0.1276, 0.6408], ["H", "1a", 0.6105, 0.8208, 0.5472], ["H", "1a", 0.7019, 0.2755, 0.9452], ["H", "1a", 0.734, 0.6094, 0.0418], ["H", "1a", 0.6957, 0.9113, 0.2912], ["H", "1a", 0.8421, 0.694, 0.5361], ["H", "1a", 0.9329, 0.8665, 0.676], ["H", "1a", 0.9511, 0.1958, 0.3558]], "relaxed_in": "r²SCAN+rVV10", "starting_structure": "a measured one from the Crystallography Open Database"}, "ground_state": {"method": "r²SCAN+rVV10", "program": "our DFT code", "energy_above_hull_meV_per_atom": 85, "magnetic_order": "none"}, "run_times": {"this_property": ["Our DFT code, r²SCAN+rVV10 single point with density of states (38 atoms, 80 k-points, 616-point k-mesh for the density of states): 2.3 min on 16 vCPUs (AMD EPYC)."]}}